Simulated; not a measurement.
{"subject": "A step of wet etching: the Si–O bond of SiF₃–OGa(OH)₂(H₂O), attacked in water by OH⁻, with 3 further water molecules", "context": "The cluster is a free molecule that stands for one site of a silicate of Ga, with no lattice to hold it. A metal starts with at most four neighbours here, fewer than it has in many solids, and so may react far more easily than its film. Its levels include its uptake of water, which is taken to be fast, so they aren't like for like with a nonmetal's. It can take up only the case's own few waters, which it shares with any second metal, so it may still have too few. The etchant is met in TMAH, KOH and ammonia baths. Clusters and etchants are crossed systematically, so this needn't be a workable etch, and one step's rate isn't a film's etch rate.", "cluster_smiles": "[OH][Ga]([OH])(<-[OH2])[O:2][Si:1](F)(F)F", "etchant_smiles": "[OH-:3]", "numbered_atoms": "1 is the centre, 2 leaves it, and 3 or an atom like it attacks. Protons on N, O, S and halogens are free to move, so the names are of the starting forms.", "total_charge": -1, "method": {"search": "A learned potential (OrbMol-v2), with a correction for the solvent that we fitted to DFT, searched at random for the complexes, intermediates and saddles, with protons passing directly or by way of the other molecules. It kept only paths on which the named etchant breaks the named bond, though a water may bind the centre too, and which leave the cluster's other bonds whole. So an attack by another of the molecules, on another bond or on a capping group may be faster. It also left out structures with a further bridge to a metal, which can be much lower. Most of that search ran on a quicker network that we taught to copy the potential, which then refined the lowest. A second search tried more of the waters on each metal, and other ways of sharing them and their protons, at the minima and saddles of the likelier paths, and a third did so again at those that then seemed to decide the barrier. DFT converged those that seemed clearly lower, and ωB97M-V chose among them. B3LYP-D4 binds each of a metal's ligands about 10 kJ/mol more weakly than ωB97M-V. That, and its liking for H₃O⁺, were then allowed for in choosing those forms, the paths and the side wells. All structures are closed shells, so no path by way of radicals, or of the solid's own electrons and holes, was searched.", "structures_and_vibrations": "B3LYP-D4 in PySCF, in a C-PCM continuum of water with SMD's radii (but at least 2 Å for metals), then converged the lowest candidates, followed each saddle downhill to both its ends by relaxations in short steps, and gave the vibrations, by differences of its forces. Its basis is def2-SVP on H to F, and def2-TZVP on heavier atoms without the main groups' f functions, with diffuse functions on N, chalcogens and halogens. Every structure, vibration and energy here is from DFT or beyond. ", "energies": "Final energies are single points by PySCF, in the def2-TZVPD basis with density fitting, in SMD's continuum of water at 25 °C, with SMD18's radii for Br and I and at least 2 Å for each metal. Elements past Kr have def2's scalar-relativistic core potentials, and there is no other relativity, no spin–orbit coupling and no counterpoise correction. The second continuum is C-PCM, with 1.2 times the van der Waals radii (1.32 Å for H, and at least 2.4 Å for metals) and no surface tensions. The values in a vacuum are on the same structures. There most ions with two or more negative charges don't bind their last electrons, which only the basis holds in. CCSD(T) is a composite estimate of its basis limit in a vacuum, with ωB97M-V's solvation energy added: Hartree–Fock in quadruple zeta, MP2's correlation extrapolated from triple and quadruple zeta (both by PySCF), and Psi4's DLPNO-CCSD(T) less its local MP2 in triple zeta, with its normal cut-offs, but for a tight one on pairs and looser ones on triples. The bases are jun-cc-pV(n+d)Z for H, B to F and Al to Cl, cc-pwCVnZ for the d block, and aug-cc-pwCVnZ less its highest diffuse shell for the heavier p block, with core potentials from Cu on. The d block's outer cores and the heavier p block's d shells are correlated, and other cores are frozen. On 14 small reactions of ours, the local approximation was 0.014 eV (0.6% of their mean size) from canonical CCSD(T) on average, and at most 0.04 eV (3%), and bound every complex a little too weakly.", "charges_and_bond_orders": "Charges, Wiberg's bond orders (both in intrinsic atomic orbitals) and frontier levels are ωB97M-V's in SMD. Atoms are numbered by their lines in that point's own structure, and angles are in degrees.", "free_energies": "A free energy adds to each method's energy the zero-point and thermal terms of a rigid rotor and harmonic oscillator, with Grimme's free-rotor entropy for soft modes, at 1 mol/L. Each state is the lowest arrangement that was found for it, with no symmetry number or entropy of conformers, so values are for one bond. Changes of conformer and of hydrogen bonds, the moves of protons away from an intermediate's centre or within the reactants' and products' complexes, and a metal's uptake of water are all taken to be fast.", "barriers_and_rates": "The barrier is the largest rise in free energy along the path, from the separate reactants, their complex, or any intermediate that is reached before that rise's top. B3LYP-D4, with estimated thermal terms, judges which minima off the path are so reached. But where such a minimum seemed deep enough to raise the barrier, and its way in lay within about 30 kJ/mol of that top, ωB97M-V at 25 °C settles it for all methods. Every method's barrier is along the path that is lowest by ωB97M-V, which needn't be its own lowest. Rates are Eyring's, with no tunnelling or recrossing. The continuum is that of pure water at 25 °C at every temperature, which is a rough stand-in for a hot or concentrated bath, and its own entropy is counted in the energy. Bringing molecules together costs a gas's entropy here, so a barrier from the separate reactants probably grows too fast with temperature, by roughly 15 kJ/mol in 100 K, and these rates give no reliable activation energy."}, "known_errors": "These calculations missed their check against measurements, in every method. On 31 measured rates of molecules in water, ωB97M-V's barriers are 13 kJ/mol (17%) off on average, which is over a hundredfold in rate. It orders 49 of 53 clearly different pairs of molecules' rates rightly, but its differences are about as far off as the measured ones are large. Against 19 etch rates of Si, Ge and their compounds, each taken as one site's barrier, it's 27 kJ/mol (30%) off, and orders only 16 of 21 clear pairs rightly, so it doesn't predict selectivities. Its 22 activation energies are 30 kJ/mol (51%) too low on average. No molecule tested an oxidation, fluoride's attack on Si, or any bond of Si or Ge but Si–O, and nothing tested HfO₂, ZrO₂, a low-k film or any III–V compound but AlN. For Si–O bonds, ωB97M-V's barriers are 13 kJ/mol (19%) too high on average for four methylsiloxanes with H₃O⁺ and OH⁻, but 30 (30%) too low against six etch rates of silica. Water's own path also runs in such a bath, so a barrier above water's doesn't mean that this etchant slows the step. In our own tests, three new searches in place of the one, with an earlier and less thorough way of following them up, moved 102 barriers by 4 kJ/mol (6%) on average, 13 of them by over 10, and by at most 26. Converging and vibrating the structures again in a triple-zeta basis on every atom moved 21 smaller cases' barriers by 1.2 kJ/mol (1.4%) on average, and by at most 4. The forces leave out the grid's response. Adding it, on a finer grid, moved 34 structures' free energies by 0.3 kJ/mol on average (0.4% of a typical barrier), and by at most 3.", "separate_reactants": {"about": "The zero of every level is the cluster alone at 1 mol/L, and the etchant together with its waters at 1 mol/L, each in the continuum. Its metal has taken up no more water there, so the other levels include any that it then binds.", "cluster": {"centre": "Si6", "centre's_charge": 2.12, "centre's_neighbours": [{"atoms": "Si6–O5", "group": "O(Ga), which leaves", "length_ang": 1.563, "bond_order": 0.9, "charge": -1.02, "hydrogen_bonds_accepted": 0}, {"atoms": "Si6–F7", "group": "F", "length_ang": 1.595, "bond_order": 0.64, "charge": -0.58, "hydrogen_bonds_accepted": 0, "angle_from_the_leaving_atom": 114}, {"atoms": "Si6–F8", "group": "F", "length_ang": 1.593, "bond_order": 0.65, "charge": -0.57, "hydrogen_bonds_accepted": 0, "angle_from_the_leaving_atom": 112}, {"atoms": "Si6–F9", "group": "F", "length_ang": 1.595, "bond_order": 0.64, "charge": -0.58, "hydrogen_bonds_accepted": 0, "angle_from_the_leaving_atom": 114}], "highest_filled_eV": -11.111, "lowest_empty_eV": 0.315, "imaginary_modes_counted_as_real_per_cm": ["37i"]}, "etchant_with_its_waters": {"molecules": "OH⁻ + 3 H₂O", "highest_filled_eV": -9.85}}, "mechanism": "associative: the centre takes a new group, and the bond breaks afterwards", "lowest_path_found": [{"point": "the reactants' complex", "molecules": "GaSiH₃O₄F₃⁻ + 4 H₂O", "free_energy_at_25_C_kJ_per_mol": {"ωB97M-V": -67.4, "PBE0-D3(BJ)": -66.4, "r²SCAN-D4": -69.5, "LC-ωPBE-D3(BJ)": -62.5, "ωB97M-V in C-PCM": -82.1}, "energy_without_thermal_terms_by_ωB97M-V_kJ_per_mol": -144.1, "centre": "Si6", "centre's_charge": 2.1, "centre's_neighbours": [{"atoms": "Si6–O5", "group": "O(Ga), which leaves", "length_ang": 1.561, "bond_order": 0.92, "charge": -1.01, "hydrogen_bonds_accepted": 0}, {"atoms": "Si6–F7", "group": "F", "length_ang": 1.596, "bond_order": 0.64, "charge": -0.58, "hydrogen_bonds_accepted": 0, "angle_from_the_leaving_atom": 115}, {"atoms": "Si6–F8", "group": "F", "length_ang": 1.596, "bond_order": 0.64, "charge": -0.58, "hydrogen_bonds_accepted": 0, "angle_from_the_leaving_atom": 112}, {"atoms": "Si6–F9", "group": "F", "length_ang": 1.599, "bond_order": 0.63, "charge": -0.57, "hydrogen_bonds_accepted": 0, "angle_from_the_leaving_atom": 115}]}, {"point": "saddle 1", "what": "Between the two ends of its descents, Si6–O10 forms.", "unstable_mode_per_cm": "68i", "that_mode_mostly_changes": ["Si6–O10"], "free_energy_at_25_C_kJ_per_mol": {"ωB97M-V": -53.6, "PBE0-D3(BJ)": -48.4, "r²SCAN-D4": -56.1, "LC-ωPBE-D3(BJ)": -44.6, "ωB97M-V in C-PCM": -73.9}, "energy_without_thermal_terms_by_ωB97M-V_kJ_per_mol": -138.1, "centre": "Si6", "centre's_charge": 2.06, "centre's_neighbours": [{"atoms": "Si6–O5", "group": "O(Ga), which leaves", "length_ang": 1.573, "bond_order": 0.88, "charge": -1.02, "hydrogen_bonds_accepted": 0}, {"atoms": "Si6–F7", "group": "F", "length_ang": 1.604, "bond_order": 0.63, "charge": -0.58, "hydrogen_bonds_accepted": 0, "angle_from_the_leaving_atom": 118}, {"atoms": "Si6–F8", "group": "F", "length_ang": 1.605, "bond_order": 0.62, "charge": -0.58, "hydrogen_bonds_accepted": 0, "angle_from_the_leaving_atom": 120}, {"atoms": "Si6–F9", "group": "F", "length_ang": 1.632, "bond_order": 0.59, "charge": -0.61, "hydrogen_bonds_accepted": 0, "angle_from_the_leaving_atom": 105}, {"atoms": "Si6–O10", "group": "OH₂", "length_ang": 2.45, "bond_order": 0.16, "charge": -0.79, "hydrogen_bonds_accepted": 0, "angle_from_the_leaving_atom": 85}]}, {"point": "intermediate 1", "what": "an adduct", "molecules": "GaSiH₅O₅F₃⁻ + 3 H₂O", "free_energy_at_25_C_kJ_per_mol": {"ωB97M-V": -56.9, "PBE0-D3(BJ)": -55.4, "r²SCAN-D4": -63.2, "LC-ωPBE-D3(BJ)": -53.4, "ωB97M-V in C-PCM": -76.0}, "energy_without_thermal_terms_by_ωB97M-V_kJ_per_mol": -147.1, "centre": "Si6", "centre's_charge": 2.01, "centre's_neighbours": [{"atoms": "Si6–O5", "group": "O(Ga), which leaves", "length_ang": 1.602, "bond_order": 0.82, "charge": -1.03, "hydrogen_bonds_accepted": 0}, {"atoms": "Si6–F7", "group": "F", "length_ang": 1.638, "bond_order": 0.58, "charge": -0.61, "hydrogen_bonds_accepted": 0, "angle_from_the_leaving_atom": 121}, {"atoms": "Si6–F8", "group": "F", "length_ang": 1.637, "bond_order": 0.59, "charge": -0.6, "hydrogen_bonds_accepted": 0, "angle_from_the_leaving_atom": 118}, {"atoms": "Si6–F9", "group": "F", "length_ang": 1.682, "bond_order": 0.54, "charge": -0.64, "hydrogen_bonds_accepted": 0, "angle_from_the_leaving_atom": 97}, {"atoms": "Si6–O10", "group": "OH₂", "length_ang": 1.907, "bond_order": 0.4, "charge": -0.73, "hydrogen_bonds_accepted": 0, "angle_from_the_leaving_atom": 95}]}, {"point": "saddle 2", "what": "Between the two ends of its descents, H21 moves from O12 to O4.", "unstable_mode_per_cm": "659i", "that_mode_mostly_changes": ["O12–H21", "O4–H21"], "free_energy_at_25_C_kJ_per_mol": {"ωB97M-V": -53.4, "PBE0-D3(BJ)": -53.4, "r²SCAN-D4": -62.5, "LC-ωPBE-D3(BJ)": -51.5, "ωB97M-V in C-PCM": -71.5}, "energy_without_thermal_terms_by_ωB97M-V_kJ_per_mol": -133.2, "centre": "Si6", "centre's_charge": 1.99, "centre's_neighbours": [{"atoms": "Si6–O5", "group": "O(Ga), which leaves", "length_ang": 1.626, "bond_order": 0.78, "charge": -1.03, "hydrogen_bonds_accepted": 0}, {"atoms": "Si6–F7", "group": "F", "length_ang": 1.648, "bond_order": 0.57, "charge": -0.61, "hydrogen_bonds_accepted": 0, "angle_from_the_leaving_atom": 118}, {"atoms": "Si6–F8", "group": "F", "length_ang": 1.652, "bond_order": 0.57, "charge": -0.61, "hydrogen_bonds_accepted": 0, "angle_from_the_leaving_atom": 120}, {"atoms": "Si6–F9", "group": "F", "length_ang": 1.701, "bond_order": 0.52, "charge": -0.65, "hydrogen_bonds_accepted": 0, "angle_from_the_leaving_atom": 94}, {"atoms": "Si6–O12", "group": "OH", "length_ang": 1.815, "bond_order": 0.49, "charge": -0.83, "hydrogen_bonds_accepted": 1, "angle_from_the_leaving_atom": 96}], "other_changing_bonds": [{"atoms": "O4–H21", "length_ang": 1.176, "bond_order": 0.45}, {"atoms": "O12–H21", "length_ang": 1.25, "bond_order": 0.38}], "other_imaginary_modes_counted_as_real_per_cm": ["8i"]}, {"point": "intermediate 2", "what": "an adduct", "molecules": "GaSiH₅O₅F₃⁻ + 3 H₂O", "free_energy_at_25_C_kJ_per_mol": {"ωB97M-V": -72.1, "PBE0-D3(BJ)": -68.4, "r²SCAN-D4": -76.2, "LC-ωPBE-D3(BJ)": -67.7, "ωB97M-V in C-PCM": -83.8}, "energy_without_thermal_terms_by_ωB97M-V_kJ_per_mol": -167.4, "centre": "Si6", "centre's_charge": 1.97, "centre's_neighbours": [{"atoms": "Si6–O5", "group": "O(Ga), which leaves", "length_ang": 1.623, "bond_order": 0.77, "charge": -1.02, "hydrogen_bonds_accepted": 0}, {"atoms": "Si6–F7", "group": "F", "length_ang": 1.641, "bond_order": 0.59, "charge": -0.6, "hydrogen_bonds_accepted": 0, "angle_from_the_leaving_atom": 116}, {"atoms": "Si6–F8", "group": "F", "length_ang": 1.763, "bond_order": 0.45, "charge": -0.63, "hydrogen_bonds_accepted": 1, "angle_from_the_leaving_atom": 93}, {"atoms": "Si6–F9", "group": "F", "length_ang": 1.728, "bond_order": 0.47, "charge": -0.63, "hydrogen_bonds_accepted": 1, "angle_from_the_leaving_atom": 94}, {"atoms": "Si6–O10", "group": "OH", "length_ang": 1.684, "bond_order": 0.67, "charge": -0.89, "hydrogen_bonds_accepted": 1, "angle_from_the_leaving_atom": 124}]}, {"point": "saddle 3", "what": "Between the two ends of its descents, H18 moves from O11 to O5.", "unstable_mode_per_cm": "595i", "that_mode_mostly_changes": ["O5–H18", "O11–H18"], "free_energy_at_25_C_kJ_per_mol": {"ωB97M-V": -66.4, "PBE0-D3(BJ)": -67.4, "r²SCAN-D4": -77.8, "LC-ωPBE-D3(BJ)": -66.2, "ωB97M-V in C-PCM": -81.7}, "energy_without_thermal_terms_by_ωB97M-V_kJ_per_mol": -144.5, "centre": "Si6", "centre's_charge": 2.0, "centre's_neighbours": [{"atoms": "Si6–O5", "group": "O(Ga), which leaves", "length_ang": 1.676, "bond_order": 0.65, "charge": -0.92, "hydrogen_bonds_accepted": 1}, {"atoms": "Si6–F7", "group": "F", "length_ang": 1.693, "bond_order": 0.51, "charge": -0.65, "hydrogen_bonds_accepted": 0, "angle_from_the_leaving_atom": 91}, {"atoms": "Si6–F8", "group": "F", "length_ang": 1.73, "bond_order": 0.47, "charge": -0.63, "hydrogen_bonds_accepted": 0, "angle_from_the_leaving_atom": 90}, {"atoms": "Si6–F9", "group": "F", "length_ang": 1.643, "bond_order": 0.59, "charge": -0.6, "hydrogen_bonds_accepted": 0, "angle_from_the_leaving_atom": 117}, {"atoms": "Si6–O10", "group": "OH", "length_ang": 1.667, "bond_order": 0.72, "charge": -0.92, "hydrogen_bonds_accepted": 0, "angle_from_the_leaving_atom": 123}], "other_changing_bonds": [{"atoms": "O5–H18", "length_ang": 1.212, "bond_order": 0.4}, {"atoms": "O11–H18", "length_ang": 1.207, "bond_order": 0.42}]}, {"point": "intermediate 3", "what": "an adduct", "molecules": "GaSiH₅O₅F₃⁻ + 3 H₂O", "free_energy_at_25_C_kJ_per_mol": {"ωB97M-V": -70.5, "PBE0-D3(BJ)": -66.9, "r²SCAN-D4": -75.1, "LC-ωPBE-D3(BJ)": -66.9, "ωB97M-V in C-PCM": -88.1}, "energy_without_thermal_terms_by_ωB97M-V_kJ_per_mol": -155.8, "centre": "Si6", "centre's_charge": 2.01, "centre's_neighbours": [{"atoms": "Si6–O5", "group": "OH(Ga), which leaves", "length_ang": 1.704, "bond_order": 0.59, "charge": -0.85, "hydrogen_bonds_accepted": 0}, {"atoms": "Si6–F7", "group": "F", "length_ang": 1.697, "bond_order": 0.51, "charge": -0.65, "hydrogen_bonds_accepted": 0, "angle_from_the_leaving_atom": 89}, {"atoms": "Si6–F8", "group": "F", "length_ang": 1.696, "bond_order": 0.49, "charge": -0.62, "hydrogen_bonds_accepted": 0, "angle_from_the_leaving_atom": 89}, {"atoms": "Si6–F9", "group": "F", "length_ang": 1.639, "bond_order": 0.59, "charge": -0.6, "hydrogen_bonds_accepted": 0, "angle_from_the_leaving_atom": 117}, {"atoms": "Si6–O10", "group": "OH", "length_ang": 1.659, "bond_order": 0.73, "charge": -0.92, "hydrogen_bonds_accepted": 0, "angle_from_the_leaving_atom": 122}]}, {"point": "saddle 4", "what": "Between the two ends of its descents, Si6–O5 breaks and H20 moves from O10 to O3.", "unstable_mode_per_cm": "25i", "that_mode_mostly_changes": ["O5–Si6"], "free_energy_at_25_C_kJ_per_mol": {"ωB97M-V": -37.1, "PBE0-D3(BJ)": -36.1, "r²SCAN-D4": -44.6, "LC-ωPBE-D3(BJ)": -31.7, "ωB97M-V in C-PCM": -53.7}, "energy_without_thermal_terms_by_ωB97M-V_kJ_per_mol": -110.7, "centre": "Si6", "centre's_charge": 2.09, "centre's_neighbours": [{"atoms": "Si6–O5", "group": "OH(Ga), which leaves", "length_ang": 2.96, "bond_order": 0.06, "charge": -0.87, "hydrogen_bonds_accepted": 1}, {"atoms": "Si6–F7", "group": "F", "length_ang": 1.593, "bond_order": 0.64, "charge": -0.57, "hydrogen_bonds_accepted": 0, "angle_from_the_leaving_atom": 72}, {"atoms": "Si6–F8", "group": "F", "length_ang": 1.592, "bond_order": 0.65, "charge": -0.57, "hydrogen_bonds_accepted": 0, "angle_from_the_leaving_atom": 73}, {"atoms": "Si6–F9", "group": "F", "length_ang": 1.602, "bond_order": 0.63, "charge": -0.58, "hydrogen_bonds_accepted": 0, "angle_from_the_leaving_atom": 172}, {"atoms": "Si6–O10", "group": "OH", "length_ang": 1.578, "bond_order": 0.89, "charge": -0.95, "hydrogen_bonds_accepted": 1, "angle_from_the_leaving_atom": 80}], "other_changing_bonds": [{"atoms": "O3–H20", "length_ang": 1.419, "bond_order": 0.24}, {"atoms": "O10–H20", "length_ang": 1.062, "bond_order": 0.58}]}, {"point": "the products' complex", "molecules": "SiH₂O₂F₃⁻ + GaH₅O₄ + 2 H₂O", "free_energy_at_25_C_kJ_per_mol": {"ωB97M-V": -70.6, "PBE0-D3(BJ)": -67.7, "r²SCAN-D4": -74.7, "LC-ωPBE-D3(BJ)": -67.3, "ωB97M-V in C-PCM": -82.4}, "energy_without_thermal_terms_by_ωB97M-V_kJ_per_mol": -161.1, "centre": "Si6", "centre's_charge": 1.99, "centre's_neighbours": [{"atoms": "Si6–O5", "group": "OH(Ga), which leaves", "length_ang": 4.3, "bond_order": 0, "charge": -0.96, "hydrogen_bonds_accepted": 0}, {"atoms": "Si6–F7", "group": "F", "length_ang": 1.644, "bond_order": 0.59, "charge": -0.61, "hydrogen_bonds_accepted": 0}, {"atoms": "Si6–F8", "group": "F", "length_ang": 1.715, "bond_order": 0.48, "charge": -0.63, "hydrogen_bonds_accepted": 1}, {"atoms": "Si6–F9", "group": "F", "length_ang": 1.707, "bond_order": 0.5, "charge": -0.66, "hydrogen_bonds_accepted": 0}, {"atoms": "Si6–O10", "group": "OH", "length_ang": 1.682, "bond_order": 0.67, "charge": -0.88, "hydrogen_bonds_accepted": 1}, {"atoms": "Si6–O12", "group": "OH", "length_ang": 1.66, "bond_order": 0.71, "charge": -0.91, "hydrogen_bonds_accepted": 1}]}], "barrier": {"at_25_C_kJ_per_mol": {"ωB97M-V": 34.9, "PBE0-D3(BJ)": 32.3, "r²SCAN-D4": 31.7, "LC-ωPBE-D3(BJ)": 36.0, "ωB97M-V in C-PCM": 34.4}, "range_over_the_methods_kJ_per_mol": 4.3, "that_range_as_percent_of_ωB97M-V's_barrier": 12, "by_ωB97M-V_it_runs": "from intermediate 2 to saddle 4", "its_parts_by_ωB97M-V_kJ_per_mol": {"energy_in_a_vacuum": 26.1, "the_continuum": 30.6, "zero_point_energy": -15.9, "thermal_enthalpy": 3.5, "minus_T_times_entropy": -9.4}, "the_same_rise_by_the_structures'_B3LYP-D4_kJ_per_mol": 36.4}, "rates": [{"celsius": 25, "barrier_by_ωB97M-V_kJ_per_mol": 34.9, "log10_of_the_rate_per_second_with_1_mol_per_L_of_etchant": {"ωB97M-V": 6.7, "PBE0-D3(BJ)": 7.1, "r²SCAN-D4": 7.2, "LC-ωPBE-D3(BJ)": 6.5, "ωB97M-V in C-PCM": 6.8}}, {"celsius": 80, "barrier_by_ωB97M-V_kJ_per_mol": 33.8, "log10_of_the_rate_per_second_with_1_mol_per_L_of_etchant": {"ωB97M-V": 7.9, "PBE0-D3(BJ)": 8.2, "r²SCAN-D4": 8.4, "LC-ωPBE-D3(BJ)": 7.7, "ωB97M-V in C-PCM": 7.9}}], "another_path": {"mechanism": "associative: the centre takes a new group, and the bond breaks afterwards", "points": ["the reactants' complex", {"point": "saddle 5", "what": "Between the two ends of its descents, Si6–O10 forms, H18 moves from O10 to O11 and H19 moves from O11 to O3.", "unstable_mode_per_cm": "628i", "that_mode_mostly_changes": ["O11–H18", "O10–H18"], "free_energy_at_25_C_kJ_per_mol": {"ωB97M-V": -36.0, "PBE0-D3(BJ)": -37.7, "r²SCAN-D4": -48.7, "LC-ωPBE-D3(BJ)": -35.0, "ωB97M-V in C-PCM": -48.4}, "energy_without_thermal_terms_by_ωB97M-V_kJ_per_mol": -118.5, "centre": "Si6", "centre's_charge": 2.0, "centre's_neighbours": [{"atoms": "Si6–O5", "group": "O(Ga), which leaves", "length_ang": 1.6, "bond_order": 0.82, "charge": -1.03, "hydrogen_bonds_accepted": 0}, {"atoms": "Si6–F7", "group": "F", "length_ang": 1.691, "bond_order": 0.53, "charge": -0.64, "hydrogen_bonds_accepted": 0, "angle_from_the_leaving_atom": 96}, {"atoms": "Si6–F8", "group": "F", "length_ang": 1.641, "bond_order": 0.59, "charge": -0.6, "hydrogen_bonds_accepted": 0, "angle_from_the_leaving_atom": 122}, {"atoms": "Si6–F9", "group": "F", "length_ang": 1.649, "bond_order": 0.57, "charge": -0.6, "hydrogen_bonds_accepted": 0, "angle_from_the_leaving_atom": 121}, {"atoms": "Si6–O10", "group": "OH₂", "length_ang": 1.872, "bond_order": 0.43, "charge": -0.76, "hydrogen_bonds_accepted": 1, "angle_from_the_leaving_atom": 92}], "other_changing_bonds": [{"atoms": "O3–H19", "length_ang": 1.594, "bond_order": 0.16}, {"atoms": "O10–H18", "length_ang": 1.21, "bond_order": 0.42}, {"atoms": "O11–H18", "length_ang": 1.212, "bond_order": 0.42}]}, "intermediate 2", "saddle 3", "intermediate 3", {"point": "saddle 6", "what": "Between the two ends of its descents, Si6–O12 forms.", "unstable_mode_per_cm": "83i", "that_mode_mostly_changes": ["Si6–O12"], "free_energy_at_25_C_kJ_per_mol": {"ωB97M-V": -53.7, "PBE0-D3(BJ)": -41.2, "r²SCAN-D4": -52.9, "LC-ωPBE-D3(BJ)": -45.8, "ωB97M-V in C-PCM": -70.4}, "energy_without_thermal_terms_by_ωB97M-V_kJ_per_mol": -139.8, "centre": "Si6", "centre's_charge": 2.0, "centre's_neighbours": [{"atoms": "Si6–O5", "group": "OH(Ga), which leaves", "length_ang": 1.742, "bond_order": 0.54, "charge": -0.83, "hydrogen_bonds_accepted": 0}, {"atoms": "Si6–F7", "group": "F", "length_ang": 1.678, "bond_order": 0.54, "charge": -0.63, "hydrogen_bonds_accepted": 0, "angle_from_the_leaving_atom": 88}, {"atoms": "Si6–F8", "group": "F", "length_ang": 1.673, "bond_order": 0.52, "charge": -0.61, "hydrogen_bonds_accepted": 0, "angle_from_the_leaving_atom": 86}, {"atoms": "Si6–F9", "group": "F", "length_ang": 1.656, "bond_order": 0.57, "charge": -0.61, "hydrogen_bonds_accepted": 0, "angle_from_the_leaving_atom": 149}, {"atoms": "Si6–O12", "group": "OH₂", "length_ang": 2.731, "bond_order": 0.1, "charge": -0.79, "hydrogen_bonds_accepted": 0, "angle_from_the_leaving_atom": 75}, {"atoms": "Si6–O13", "group": "OH", "length_ang": 1.673, "bond_order": 0.67, "charge": -0.9, "hydrogen_bonds_accepted": 1, "angle_from_the_leaving_atom": 105}]}, {"point": "intermediate 4", "what": "an adduct", "molecules": "GaSiH₇O₆F₃⁻ + 2 H₂O", "free_energy_at_25_C_kJ_per_mol": {"ωB97M-V": -65.0, "PBE0-D3(BJ)": -50.9, "r²SCAN-D4": -63.4, "LC-ωPBE-D3(BJ)": -58.9, "ωB97M-V in C-PCM": -84.9}, "energy_without_thermal_terms_by_ωB97M-V_kJ_per_mol": -157.7, "centre": "Si6", "centre's_charge": 1.95, "centre's_neighbours": [{"atoms": "Si6–O5", "group": "OH(Ga), which leaves", "length_ang": 1.816, "bond_order": 0.46, "charge": -0.83, "hydrogen_bonds_accepted": 0}, {"atoms": "Si6–F7", "group": "F", "length_ang": 1.688, "bond_order": 0.52, "charge": -0.65, "hydrogen_bonds_accepted": 0, "angle_from_the_leaving_atom": 92}, {"atoms": "Si6–F8", "group": "F", "length_ang": 1.693, "bond_order": 0.52, "charge": -0.64, "hydrogen_bonds_accepted": 0, "angle_from_the_leaving_atom": 89}, {"atoms": "Si6–F9", "group": "F", "length_ang": 1.689, "bond_order": 0.52, "charge": -0.64, "hydrogen_bonds_accepted": 0, "angle_from_the_leaving_atom": 175}, {"atoms": "Si6–O12", "group": "OH₂", "length_ang": 1.944, "bond_order": 0.37, "charge": -0.72, "hydrogen_bonds_accepted": 0, "angle_from_the_leaving_atom": 88}, {"atoms": "Si6–O13", "group": "OH", "length_ang": 1.722, "bond_order": 0.59, "charge": -0.92, "hydrogen_bonds_accepted": 0, "angle_from_the_leaving_atom": 85}]}, {"point": "saddle 7", "what": "Between the two ends of its descents, H21 moves from O12 to O3.", "unstable_mode_per_cm": "604i", "that_mode_mostly_changes": ["O12–H21", "O3–H21"], "free_energy_at_25_C_kJ_per_mol": {"ωB97M-V": -57.1, "PBE0-D3(BJ)": -52.0, "r²SCAN-D4": -63.4, "LC-ωPBE-D3(BJ)": -56.8, "ωB97M-V in C-PCM": -73.4}, "energy_without_thermal_terms_by_ωB97M-V_kJ_per_mol": -141.3, "note": "By ωB97M-V, with the thermal terms, it lies under a neighbouring minimum, and so is no barrier from that side.", "centre": "Si6", "centre's_charge": 1.95, "centre's_neighbours": [{"atoms": "Si6–O5", "group": "OH(Ga), which leaves", "length_ang": 1.86, "bond_order": 0.42, "charge": -0.82, "hydrogen_bonds_accepted": 0}, {"atoms": "Si6–F7", "group": "F", "length_ang": 1.696, "bond_order": 0.52, "charge": -0.65, "hydrogen_bonds_accepted": 0, "angle_from_the_leaving_atom": 179}, {"atoms": "Si6–F8", "group": "F", "length_ang": 1.699, "bond_order": 0.51, "charge": -0.65, "hydrogen_bonds_accepted": 0, "angle_from_the_leaving_atom": 87}, {"atoms": "Si6–F9", "group": "F", "length_ang": 1.708, "bond_order": 0.51, "charge": -0.65, "hydrogen_bonds_accepted": 0, "angle_from_the_leaving_atom": 89}, {"atoms": "Si6–O10", "group": "OH", "length_ang": 1.734, "bond_order": 0.58, "charge": -0.91, "hydrogen_bonds_accepted": 1, "angle_from_the_leaving_atom": 88}, {"atoms": "Si6–O12", "group": "OH₂", "length_ang": 1.834, "bond_order": 0.46, "charge": -0.79, "hydrogen_bonds_accepted": 0, "angle_from_the_leaving_atom": 89}], "other_changing_bonds": [{"atoms": "O3–H21", "length_ang": 1.21, "bond_order": 0.41}, {"atoms": "O12–H21", "length_ang": 1.203, "bond_order": 0.42}]}, {"point": "intermediate 5", "what": "an adduct", "molecules": "GaSiH₇O₆F₃⁻ + 2 H₂O", "free_energy_at_25_C_kJ_per_mol": {"ωB97M-V": -51.5, "PBE0-D3(BJ)": -44.5, "r²SCAN-D4": -54.8, "LC-ωPBE-D3(BJ)": -49.7, "ωB97M-V in C-PCM": -65.8}, "energy_without_thermal_terms_by_ωB97M-V_kJ_per_mol": -143.4, "centre": "Si6", "centre's_charge": 1.94, "centre's_neighbours": [{"atoms": "Si6–O5", "group": "OH(Ga), which leaves", "length_ang": 1.902, "bond_order": 0.39, "charge": -0.82, "hydrogen_bonds_accepted": 0}, {"atoms": "Si6–F7", "group": "F", "length_ang": 1.702, "bond_order": 0.51, "charge": -0.65, "hydrogen_bonds_accepted": 0, "angle_from_the_leaving_atom": 176}, {"atoms": "Si6–F8", "group": "F", "length_ang": 1.704, "bond_order": 0.5, "charge": -0.65, "hydrogen_bonds_accepted": 0, "angle_from_the_leaving_atom": 85}, {"atoms": "Si6–F9", "group": "F", "length_ang": 1.715, "bond_order": 0.5, "charge": -0.65, "hydrogen_bonds_accepted": 0, "angle_from_the_leaving_atom": 87}, {"atoms": "Si6–O10", "group": "OH", "length_ang": 1.744, "bond_order": 0.57, "charge": -0.91, "hydrogen_bonds_accepted": 1, "angle_from_the_leaving_atom": 89}, {"atoms": "Si6–O12", "group": "OH", "length_ang": 1.777, "bond_order": 0.53, "charge": -0.87, "hydrogen_bonds_accepted": 1, "angle_from_the_leaving_atom": 90}]}, {"point": "saddle 8", "what": "Between the two ends of its descents, Si6–O5 breaks.", "unstable_mode_per_cm": "87i", "that_mode_mostly_changes": ["O5–Si6"], "free_energy_at_25_C_kJ_per_mol": {"ωB97M-V": -39.0, "PBE0-D3(BJ)": -30.4, "r²SCAN-D4": -41.1, "LC-ωPBE-D3(BJ)": -32.0, "ωB97M-V in C-PCM": -51.3}, "energy_without_thermal_terms_by_ωB97M-V_kJ_per_mol": -129.8, "centre": "Si6", "centre's_charge": 1.97, "centre's_neighbours": [{"atoms": "Si6–O5", "group": "OH(Ga), which leaves", "length_ang": 2.57, "bond_order": 0.12, "charge": -0.88, "hydrogen_bonds_accepted": 0}, {"atoms": "Si6–F7", "group": "F", "length_ang": 1.655, "bond_order": 0.56, "charge": -0.63, "hydrogen_bonds_accepted": 0, "angle_from_the_leaving_atom": 178}, {"atoms": "Si6–F8", "group": "F", "length_ang": 1.695, "bond_order": 0.49, "charge": -0.61, "hydrogen_bonds_accepted": 1, "angle_from_the_leaving_atom": 87}, {"atoms": "Si6–F9", "group": "F", "length_ang": 1.701, "bond_order": 0.51, "charge": -0.65, "hydrogen_bonds_accepted": 0, "angle_from_the_leaving_atom": 83}, {"atoms": "Si6–O10", "group": "OH", "length_ang": 1.693, "bond_order": 0.68, "charge": -0.93, "hydrogen_bonds_accepted": 0, "angle_from_the_leaving_atom": 78}, {"atoms": "Si6–O12", "group": "OH", "length_ang": 1.719, "bond_order": 0.62, "charge": -0.86, "hydrogen_bonds_accepted": 1, "angle_from_the_leaving_atom": 78}]}, "the products' complex"], "barrier_at_25_C_kJ_per_mol": {"ωB97M-V": 33.1, "PBE0-D3(BJ)": 38.0, "r²SCAN-D4": 35.2, "LC-ωPBE-D3(BJ)": 35.6, "ωB97M-V in C-PCM": 36.8}}, "net_reaction": {"about": "That bond's reaction with the neutral reagent, between separate molecules in the continuum with no explicit water, each at 1 mol/L but for water, which is pure. Against eight measured equilibria, ωB97M-V's net reactions are 28 kJ/mol (109%) too favourable for the four in which HF replaces a borate's OH, and 6 (47%) off on average for the rest.", "smiles": "O + [OH][Ga]([OH])(<-[OH2])[O][Si](F)(F)F >> O[Si](F)(F)F + [OH][Ga]([OH])([OH])<-[OH2]", "free_energy_at_25_C_kJ_per_mol": {"ωB97M-V": 21.0, "PBE0-D3(BJ)": 21.2, "r²SCAN-D4": 20.3, "LC-ωPBE-D3(BJ)": 22.9, "CCSD(T)": 20.6, "ωB97M-V in C-PCM": 20.9}, "energy_without_thermal_terms_by_ωB97M-V_kJ_per_mol": 43.9}, "other_saddles_or_held_points": {"about": "These are the structures' own B3LYP-D4 energies, with no thermal terms, above the reactants' complex. None is on the paths above.", "list": [{"between": ["the products' complex", "intermediate 4"], "is_a_saddle": true, "energy_kJ_per_mol": 34.8, "changing_bonds_ang": ["O–H 1.05", "O–Si 2.82", "O–H 1.45"]}]}, "starts_in_the_search": 10498, "doubts": ["Some of these results are doubtful; see the notes after them."], "series": ["SiF₃ bound to a metal through O, in which what changes is the group that leaves", "SiF₃–OGa(OH)₂(H₂O) with each etchant"], "structures_ang": {"the separate cluster": ["O 0.920 -0.813 -2.324", "Ga 0.415 -0.753 -0.580", "O 0.154 -2.187 0.510", "O 1.891 0.256 0.331", "O -1.011 0.410 -0.440", "Si -1.889 1.245 0.548", "F -1.050 2.077 1.620", "F -2.788 2.316 -0.216", "F -2.912 0.373 1.407", "H 1.572 -1.511 -2.487", "H 0.794 -2.894 0.337", "H 2.080 1.150 -0.006", "H 1.824 0.331 1.300"], "the reactants' complex": ["O 0.625 1.096 0.660", "Ga 0.796 -0.370 -0.476", "O 2.325 -0.161 -1.496", "O -0.773 -0.590 -1.437", "O 0.910 -1.934 0.548", "Si 0.456 -2.563 1.903", "F 0.699 -1.642 3.183", "F 1.227 -3.924 2.222", "F -1.092 -2.956 1.968", "O -1.646 0.648 2.184", "O -2.823 -1.046 0.258", "O -0.038 3.193 -0.927", "O 1.750 2.193 -2.889", "H 1.436 1.281 1.158", "H 2.459 -0.907 -2.100", "H -2.097 -0.892 -0.405", "H -0.924 0.142 -2.054", "H -0.810 0.848 1.703", "H -2.127 0.057 1.564", "H -2.654 -1.935 0.603", "H 0.168 2.454 -0.296", "H -0.973 3.074 -1.152", "H 2.006 1.348 -2.453", "H 1.100 2.588 -2.267"], "saddle 1": ["O -0.494 -2.062 -0.899", "Ga -1.240 -0.370 -1.099", "O -1.751 0.185 0.613", "O -2.605 -0.242 -2.338", "O 0.052 0.821 -1.711", "Si 1.580 0.937 -2.070", "F 2.318 2.322 -1.739", "F 2.550 -0.331 -1.908", "F 1.634 1.046 -3.697", "O 1.959 0.803 0.346", "O -0.760 -1.091 2.790", "O -0.170 2.238 1.396", "O 1.346 -1.785 1.076", "H -0.182 -2.416 -1.745", "H -2.698 0.381 0.661", "H -3.314 -0.874 -2.148", "H -0.196 2.271 2.364", "H 1.256 1.342 0.778", "H 1.776 -0.125 0.635", "H -0.531 -0.390 3.420", "H -0.816 1.526 1.145", "H -1.171 -0.616 2.021", "H 0.712 -1.599 1.804", "H 0.745 -1.970 0.308"], "intermediate 1": ["O -0.921 -1.498 0.602", "Ga -1.334 -0.513 -0.945", "O -1.970 1.188 -0.506", "O -2.523 -1.560 -1.901", "O 0.206 -0.200 -1.910", "Si 1.501 0.740 -1.989", "F 1.367 2.364 -1.834", "F 2.973 0.024 -2.007", "F 1.550 0.897 -3.663", "O 1.776 0.793 -0.103", "O -0.770 -0.093 2.916", "O -0.098 2.017 1.234", "O 1.734 -1.660 0.856", "H -1.429 -2.321 0.654", "H -2.856 1.153 -0.115", "H -2.803 -1.123 -2.718", "H -0.263 1.373 1.963", "H 1.075 1.304 0.428", "H 1.837 -0.122 0.312", "H -0.037 -0.483 3.416", "H -0.849 1.829 0.606", "H -0.853 -0.658 2.102", "H 1.948 -1.735 1.798", "H 0.740 -1.715 0.803"], "saddle 2": ["O -1.370 0.753 1.218", "Ga 0.344 0.155 1.652", "O 0.825 0.301 3.415", "O 0.366 -1.672 1.011", "O 1.634 0.913 0.590", "Si 2.453 0.424 -0.726", "F 3.715 -0.614 -0.508", "F 2.011 0.955 -2.227", "F 3.560 1.715 -0.664", "O -1.295 2.025 -1.182", "O -0.953 -0.515 -2.265", "O 1.440 -1.045 -1.056", "O -2.287 -1.516 0.021", "H -1.808 1.217 1.948", "H 0.108 0.032 4.009", "H -1.322 1.641 -0.267", "H -0.544 -1.954 0.777", "H -0.486 2.557 -1.205", "H 0.638 -0.845 -1.606", "H -1.054 0.431 -2.007", "H 0.913 -1.490 -0.014", "H -1.503 -0.983 -1.601", "H -2.199 -0.655 0.500", "H -3.187 -1.832 0.188"], "intermediate 2": ["O 0.162 -3.331 -0.072", "Ga -0.536 -1.638 -0.203", "O 0.548 -0.696 -1.542", "O -2.285 -1.462 -0.778", "O -0.320 -0.754 1.370", "Si 0.237 0.659 1.941", "F 0.270 0.817 3.574", "F 1.898 0.075 2.034", "F -1.316 1.415 1.934", "O 0.779 1.927 0.973", "O -0.345 1.765 -1.572", "O 2.922 -0.628 -0.393", "O -2.801 1.193 -0.419", "H -0.104 -3.889 -0.818", "H -1.289 1.632 -1.307", "H -2.715 0.221 -0.590", "H -2.428 -1.833 -1.661", "H 0.084 1.992 -0.715", "H 0.220 0.259 -1.655", "H 1.733 1.903 0.811", "H 3.519 0.081 -0.678", "H 1.498 -0.634 -1.212", "H -2.381 1.310 0.458", "H 2.649 -0.385 0.521"], "saddle 3": ["O 2.039 -2.356 0.720", "Ga 1.319 -0.803 0.034", "O 1.108 -0.749 -1.819", "O 2.383 0.638 0.536", "O -0.374 -0.361 0.789", "Si -1.641 -1.416 1.088", "F -2.522 -0.188 1.852", "F -0.755 -2.706 0.350", "F -1.601 -2.256 2.499", "O -2.899 -1.636 0.017", "O -0.908 1.897 0.124", "O 1.362 3.061 0.793", "O -0.529 1.290 -2.429", "H 1.341 -3.028 0.735", "H 0.811 -1.600 -2.173", "H 3.257 0.611 0.121", "H 1.415 3.320 1.726", "H -0.671 0.784 0.526", "H -2.735 -2.335 -0.633", "H -0.112 2.448 0.395", "H 1.822 2.172 0.733", "H -0.831 1.778 -0.871", "H 0.052 0.492 -2.265", "H -1.330 0.942 -2.850"], "intermediate 3": ["O 1.645 -2.696 -0.324", "Ga 1.262 -0.899 -0.323", "O 1.485 -0.250 -2.045", "O 2.103 0.207 0.903", "O -0.589 -0.586 0.179", "Si -1.473 -1.309 1.443", "F -2.820 -0.368 1.016", "F -0.086 -2.191 1.861", "F -1.428 -0.567 2.903", "O -2.306 -2.731 1.248", "O -1.171 1.790 -0.501", "O 0.773 2.521 1.283", "O 0.194 1.942 -2.854", "H 1.269 -3.092 0.477", "H 1.414 -0.961 -2.700", "H 3.044 0.326 0.705", "H 1.296 1.679 1.185", "H -0.924 0.340 -0.154", "H -3.229 -2.613 0.981", "H -0.534 2.185 0.147", "H 0.473 2.528 2.204", "H -0.747 1.927 -1.387", "H 0.688 1.106 -2.617", "H -0.340 1.712 -3.629"], "saddle 4": ["O 0.957 -0.153 2.454", "Ga 0.586 0.768 0.881", "O 1.455 0.015 -0.612", "O 1.049 2.564 0.943", "O -1.141 0.361 0.326", "Si -1.284 -2.420 -0.680", "F -1.772 -2.431 0.836", "F -2.334 -1.569 -1.522", "F -1.561 -3.924 -1.156", "O 0.247 -2.128 -0.930", "O -1.658 1.582 -2.007", "O 1.684 -2.697 1.699", "O 0.098 3.699 -1.391", "H 1.644 0.288 2.976", "H 1.367 -2.712 0.781", "H -1.811 0.467 1.015", "H 0.725 2.995 1.748", "H -1.504 1.093 -1.152", "H -1.297 1.001 -2.693", "H 0.769 -1.208 -0.829", "H 1.447 -1.788 2.010", "H 2.400 -0.145 -0.474", "H 0.454 3.352 -0.538", "H -0.519 2.992 -1.683"], "the products' complex": ["O 1.172 -1.631 -1.287", "Ga -0.610 -1.317 -1.690", "O -0.866 0.625 -1.533", "O -1.001 -1.769 -3.427", "O -1.707 -2.045 -0.409", "Si 1.045 -0.010 2.194", "F 1.573 -0.948 3.437", "F 0.009 -1.291 1.718", "F 2.048 1.255 2.747", "O -0.322 0.939 2.439", "O 1.359 1.949 -1.017", "O 1.877 -0.047 0.759", "O -2.279 1.208 0.590", "H 1.764 -1.381 -2.012", "H -1.447 0.859 -0.736", "H -0.117 1.826 2.770", "H -1.937 -1.625 -3.634", "H -2.942 0.515 0.730", "H -1.303 -1.856 0.457", "H 2.016 1.929 -1.729", "H 1.596 -0.715 0.074", "H 1.691 1.312 -0.336", "H -1.609 1.074 1.310", "H -0.011 1.145 -1.413"], "saddle 5": ["O 0.116 -3.420 -0.173", "Ga -0.395 -1.648 -0.359", "O 0.307 -0.858 -1.911", "O -2.244 -1.367 -0.385", "O 0.200 -0.832 1.179", "Si 0.372 0.513 2.029", "F -0.238 -0.111 3.477", "F 1.775 0.881 2.797", "F -0.808 1.665 2.047", "O 1.106 1.428 0.570", "O -0.275 1.618 -1.406", "O 2.930 -0.150 -0.911", "O -2.668 1.276 -0.267", "H -0.025 -3.917 -0.992", "H -1.217 1.586 -1.064", "H -2.584 0.280 -0.297", "H -2.668 -1.773 -1.156", "H 0.409 1.586 -0.406", "H -0.097 0.677 -1.754", "H 1.499 2.286 0.795", "H 3.259 -0.868 -0.349", "H 1.274 -0.766 -1.789", "H -2.404 1.514 0.637", "H 2.375 0.398 -0.313"], "saddle 6": ["O -1.862 -1.528 1.102", "Ga -0.054 -1.143 1.080", "O 0.482 -0.516 2.743", "O 1.114 -2.395 0.401", "O 0.079 0.510 0.082", "Si -0.351 0.869 -1.568", "F -0.380 2.489 -1.132", "F -0.641 -0.769 -1.739", "F -1.519 1.178 -2.701", "O 0.799 2.085 2.092", "O 2.849 -1.119 -1.356", "O -2.725 0.712 -0.229", "O 1.092 0.858 -2.413", "H -2.073 -2.326 0.596", "H 1.252 -0.994 3.085", "H 0.655 -3.072 -0.119", "H 0.304 1.277 0.680", "H 0.739 1.204 2.546", "H -2.544 -0.134 0.250", "H 2.286 -0.422 -1.752", "H 2.248 -1.587 -0.730", "H -3.377 0.482 -0.906", "H 1.531 1.717 -2.493", "H 0.094 2.624 2.481"], "intermediate 4": ["O -1.085 0.299 -1.913", "Ga -0.075 1.528 -0.934", "O -1.326 2.481 0.070", "O 1.086 2.645 -1.812", "O 0.778 0.468 0.435", "Si 1.625 -1.082 0.012", "F 3.079 -0.532 0.670", "F 1.142 -1.710 1.509", "F 2.291 -2.567 -0.442", "O -2.035 -1.770 1.206", "O -1.402 0.744 2.132", "O -0.084 -1.749 -0.630", "O 1.879 -0.362 -1.531", "H -0.858 0.320 -2.855", "H -0.987 3.347 0.343", "H 1.816 2.121 -2.174", "H 0.230 0.441 1.250", "H -1.880 -0.887 1.620", "H -0.509 -1.070 -1.246", "H -1.519 1.119 3.017", "H -1.523 1.491 1.484", "H -0.760 -1.870 0.096", "H 2.053 -0.998 -2.237", "H -1.938 -2.408 1.929"], "saddle 7": ["O -1.120 -0.053 2.394", "Ga 0.182 -0.930 1.432", "O 1.495 0.305 0.882", "O 0.833 -2.402 2.309", "O -0.440 -1.437 -0.308", "Si -0.091 -0.858 -2.041", "F 0.239 -0.359 -3.628", "F -1.569 -1.566 -2.488", "F 0.697 -2.346 -2.331", "O -0.814 0.662 -1.624", "O 0.637 2.852 1.147", "O 1.527 -0.210 -1.469", "O -1.837 1.862 0.573", "H -1.755 -0.664 2.797", "H 1.232 1.255 1.029", "H 0.650 3.180 2.058", "H 1.460 -2.894 1.759", "H -1.511 1.396 -0.241", "H -0.577 1.358 -2.252", "H 2.249 -0.836 -1.630", "H 1.575 0.111 -0.310", "H -1.003 -2.225 -0.306", "H -1.746 1.179 1.280", "H -0.313 2.620 0.967"], "intermediate 5": ["O -1.088 -0.056 2.413", "Ga 0.178 -0.953 1.429", "O 1.478 0.354 0.897", "O 0.931 -2.369 2.307", "O -0.441 -1.429 -0.296", "Si -0.074 -0.843 -2.068", "F 0.213 -0.421 -3.692", "F -1.611 -1.479 -2.440", "F 0.612 -2.391 -2.347", "O -0.773 0.708 -1.683", "O 0.575 2.807 1.097", "O 1.513 -0.255 -1.529", "O -1.877 1.790 0.531", "H -1.697 -0.659 2.865", "H 1.178 1.313 1.020", "H 0.594 3.166 1.998", "H 1.472 -2.910 1.711", "H -1.529 1.334 -0.282", "H -0.206 1.434 -1.975", "H 2.215 -0.899 -1.699", "H 1.595 0.192 -0.129", "H -1.109 -2.130 -0.295", "H -1.770 1.119 1.246", "H -0.378 2.577 0.922"], "saddle 8": ["O -1.237 -0.064 2.349", "Ga 0.320 -0.776 1.653", "O 1.399 0.638 0.843", "O 1.337 -1.536 2.985", "O -0.007 -1.771 0.133", "Si 0.043 -0.823 -2.255", "F 0.120 -0.243 -3.803", "F -0.742 0.543 -1.629", "F 0.860 -2.274 -2.604", "O -1.447 -1.627 -2.233", "O 0.238 2.994 1.035", "O 1.495 -0.177 -1.599", "O -2.091 1.703 0.479", "H -1.114 0.302 3.238", "H 1.004 1.564 0.911", "H -0.674 2.675 0.803", "H 2.149 -1.929 2.630", "H -1.877 1.063 1.207", "H -1.365 -2.559 -2.481", "H 2.240 -0.790 -1.676", "H 1.480 0.410 -0.145", "H -0.879 -2.191 0.152", "H -1.739 1.262 -0.320", "H 0.487 3.606 0.325"]}, "notes_on_the_results": {"doubts": ["For saddle 4: the surface is so flat that the vibrations don't confirm it as a saddle."]}, "run_times": ["search by a learned potential (OrbMol-v2) plus a model of solvation (24 atoms): 580 s on 32 vCPUs (AMD EPYC).", "convergence of saddles, with the descents to their ends, by B3LYP-D4 in C-PCM water, in PySCF, 11 runs (24 atoms): 314 to 763 s each on 8 vCPUs (AMD EPYC, Intel Xeon).", "relaxation of the lowest candidates by B3LYP-D4 in C-PCM water, in PySCF, 9 runs (13 to 24 atoms): 208 to 595 s each on 8 vCPUs (AMD EPYC, Intel Xeon).", "search by a learned potential (OrbMol-v2) plus a model of solvation, 5 runs (11 to 24 atoms): 99 to 2,316 s each on 16 vCPUs (AMD EPYC, Intel Xeon).", "vibrations by B3LYP-D4 in C-PCM water, in PySCF, 17 runs (13 to 24 atoms): 237 to 1,302 s each on 16 vCPUs (AMD EPYC, Intel Xeon).", "def2-TZVPD single points in PySCF, in four functionals in SMD water, and in ωB97M-V also in C-PCM and a vacuum, 19 runs (24 atoms): 462 to 865 s each on 8 vCPUs (AMD EPYC, Intel Xeon).", "relaxation of the lowest candidates by B3LYP-D4 in C-PCM water, in PySCF, 4 runs (3 to 11 atoms): 16 to 134 s each on 4 vCPUs (AMD EPYC).", "vibrations by B3LYP-D4 in C-PCM water, in PySCF, 4 runs (3 to 11 atoms): 7 to 166 s each on 4 vCPUs (AMD EPYC).", "search by a learned potential (OrbMol-v2) plus a model of solvation, 3 runs (3 to 10 atoms): 10 to 220 s each on 4 vCPUs (AMD EPYC).", "def2-TZVPD single points in PySCF, in four functionals in SMD water, and in ωB97M-V also in C-PCM and a vacuum, 5 runs (3 to 13 atoms): 18 to 319 s each on 4 vCPUs (AMD EPYC)."]}